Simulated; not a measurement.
{"formula": "GdFe6Ga6", "space_group": "Immm", "property": "Bader charges", "method": {"name": "r²SCAN, with Bader's analysis of the density", "program": "our DFT code", "known_error": "In our tests on over 100 crystals, our DFT code's and VASP's mean charges of an element differed by 0.01 e in the median, and by about 0.3 e at most, in perchlorates, where our DFT code's match a calculation with all the electrons."}, "notes": ["Sites are numbered by element in the order of the structure's list, and are given only where an element's atoms differ by 0.05 e or more.", "A Bader charge is not an oxidation state: in a salt it's usually smaller, and in an alloy it also counts how the atoms share the space.", "Our own script averages the atoms' charges, and gives any maximum of the density on a bond between two like atoms of a non-metal or metalloid to those atoms.", "Electrons between the atoms, as in an electride, count as an atom's unless the density has a maximum there.", "The remaining notes are on the crystal's structure and ground state.", "r²SCAN can give a metal moments that are too large, or that the real one lacks, and can choose the wrong order."], "structure": {"cell": {"a": 5.014, "b": 8.578, "c": 8.64}, "sites": [["Gd", "2a", 0, 0, 0], ["Fe", "4h", 0, 0.2583, 0.5], ["Fe", "8k", 0.25, 0.25, 0.25], ["Ga", "4g", 0, 0.3353, 0], ["Ga", "4i", 0, 0, 0.3466], ["Ga", "4j", 0.5, 0, 0.1901]], "relaxed_in": "r²SCAN", "starting_structure": "a calculated one from the Open Quantum Materials Database"}, "values": {"mean_charges_e": {"Gd": 1.44, "Fe": -0.08, "Ga": -0.16}, "charges_of_unlike_sites_e": {"Ga1": -0.15, "Ga2": -0.08, "Ga3": -0.24}, "mean_basin_volumes_Å3": {"Gd": 16.2, "Fe": 12.8, "Ga": 15.5}}, "ground_state": {"method": "r²SCAN", "program": "our DFT code", "energy_above_hull_meV_per_atom": 0, "magnetic_order": "ferrimagnetic"}, "run_times": {"this_property": ["Our DFT code, r²SCAN single point with Bader charges (13 atoms, 500 k-points, spin-polarised): 57 s on 16 vCPUs (AMD EPYC)."]}}